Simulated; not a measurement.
{"formula": "RaSrInSbO6", "space_group": "F-43m", "property": "Mössbauer parameters", "of": {"nucleus": "121Sb"}, "method": {"name": "r²SCAN", "program": "dft", "known_error": "In our tests its isomer shifts missed 16 measured ones by 0.5 mm/s on average, and its quadrupole couplings missed 83 measured ones of various elements, three of them Sb's, by 10% in the median."}, "notes": ["The parameters are for atoms at rest. Velocities are for the γ ray of 37.13 keV.", "The isomer shift is against InSb, from the density at the nucleus by a straight line that is fitted to the measured shifts of 16 sites. In our tests that line put InSb itself at +0.47 mm/s, and not at zero. How well it ranks similar crystals hasn't been tested.", "The values leave out spin–orbit coupling.", "The remaining notes are on the crystal's structure and ground state.", "Nearly all the compounds of Ra from which the hull is built are copies of like elements' compounds, so a missing competing phase is likelier than usual.", "The gap of an oxide of Zn, Cd, In or tetravalent Sn in r²SCAN is often half the real one."], "structure": {"cell": {"a": 8.275}, "sites": [["Ra", "4a", 0, 0, 0], ["Sr", "4b", 0.5, 0.5, 0.5], ["In", "4c", 0.25, 0.25, 0.25], ["Sb", "4d", 0.75, 0.75, 0.75], ["O", "24g", 0.5098, 0.25, 0.25]], "relaxed_in": "r²SCAN", "starting_structure": "a guess, made by putting other elements into another crystal's structure, with its cell estimated from like compounds, by learned potentials and a fit to DFT's volumes"}, "values": {"sites": {"Sb": {"isomer_shift_mm_per_s": 8.44, "quadrupole_coupling_mm_per_s": 0}}}, "ground_state": {"method": "r²SCAN", "program": "dft", "energy_above_hull_meV_per_atom": 32, "magnetic_order": "none"}, "notes_on_the_results": {"notes": ["By Löwdin's projections, Sb's valence shell holds 0.91 s and 1.78 p electrons. These counts move charge from anions to cations, so they compare only between sites with like neighbours, and to about 0.03 electron. In a few test crystals an s electron was worth about −19 mm/s of shift, and a p electron +1."]}, "run_times": {"this_property": ["r²SCAN single point with electric field gradients (10 atoms, 7×7×7 k-mesh): 15 s on 4 vCPUs (Intel Xeon).", "r²SCAN single point (10 atoms, 7×7×7 k-mesh): 18 s on 4 vCPUs (Intel Xeon).", "Together these used 2.2 vCPU-minutes."]}}